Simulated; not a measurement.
{"formula": "NiIrPt2", "space_group": "R3m", "property": "Mössbauer parameters", "of": {"nucleus": "193Ir"}, "method": {"name": "r²SCAN", "program": "our DFT code", "known_error": "In our tests its isomer shifts missed 7 measured ones by 0.12 mm/s on average, of a range of 2.5, but none was in an alloy."}, "notes": ["The parameters are for atoms at rest. They are calculated with harder PAW data than usual. Velocities are for the γ ray of 73 keV. The splitting has the sign of eQVzz, for the ground level's tabulated quadrupole moment Q of +751 mb (Stone, IAEA, INDC(NDS)-0833, 2021).", "The hyperfine field rests on the calculated magnetic order, leaves out its orbital and dipolar parts, which can be as large, and isn't given as a value. It has hardly been tested at this nucleus, and may be several times off.", "The isomer shift is against Ir metal, from the density at the nucleus by a straight line that is fitted to the measured shifts of 7 sites. So few sites make the known error itself unsure, and five of them are complex ions, which we calculated in salts of our own choice. We have compared this nucleus's splitting with measurement in only one oxide, where they agreed.", "Spin–orbit coupling is left out, which can move the gradients at and beside Ir and Pt. In our tests it moved some heavy elements' by next to nothing, and Bi's in Bi₂Se₃ by over half.", "The gradients are those of the magnetic state, whose order, uneven filling of the orbitals or slight distortion can give a site a gradient or an asymmetry that the structure's symmetry forbids.", "In our repeats, our DFT code's and VASP's largest splittings of this nucleus differed by over a quarter in 8 of 34 crystals.", "The remaining notes are on the crystal's structure and ground state.", "r²SCAN can give a metal moments that are too large, or that the real one lacks, and can choose the wrong order."], "values": {"sites": {"Ir": {"isomer_shift_mm_per_s": 0.15, "contact_hyperfine_field_T": null}}}, "structure": {"cell": {"a": 2.721, "c": 26.308}, "sites": [["Ni", "3a", 0, 0, 0], ["Ir", "3a", 0, 0, 0.2576], ["Pt", "3a", 0, 0, 0.5035], ["Pt", "3a", 0, 0, 0.7457]], "relaxed_in": "r²SCAN", "starting_structure": "a calculated one from the Alexandria database"}, "ground_state": {"method": "r²SCAN", "program": "our DFT code", "energy_above_hull_meV_per_atom": 83, "magnetic_order": "antiferromagnetic"}, "notes_on_the_results": {"notes": ["At Ir, a coarser mesh of k-points changes the quadrupole splitting by 0.05 mm/s.", "At Ir the calculation gives a contact hyperfine field of size 36.7 T.", "By Löwdin's projections, Ir's d orbitals hold 7.93 electrons, and dxy + dx²−y² − (dxz + dyz)/2 − dz² is −0.13, with z along the axis of Vzz. These counts move charge from anions to cations, so they compare only between sites with like neighbours, and to about 0.03 electron. A positive imbalance makes Vzz more positive, but uneven p orbitals, which aren't counted, often outweigh it."]}, "run_times": {"this_property": ["Our DFT code, r²SCAN single point with electric field gradients, 2 runs (8 atoms, spin-polarised, 800 eV cutoff): 2.6 min (1,728 k-points) and 6.5 min (4,096 k-points) on 16 vCPUs (AMD EPYC).", "Our DFT code, r²SCAN single point (8 atoms, 1,728 k-points, spin-polarised): 73 s on 16 vCPUs (AMD EPYC).", "Together these used 2.7 vCPU-hours."]}}